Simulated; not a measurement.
{"formula": "Zr2Se", "space_group": "Pnnm", "property": "relaxed structure and formation energy", "method": {"name": "r²SCAN", "program": "dft", "known_error": "On compounds other than oxides and halides in our tests, it missed measured formation enthalpies by 0.06 eV per atom and volumes by 1.6% on average. Its competing phases and elements may have used one too. Put on one zero, their energies agreed within 0.13 meV per atom in nine of ten, but about one magnetic run in fifty ended in another state."}, "notes": ["A learned potential took the relaxation's first steps, and DFT finished it. No distortion of lower symmetry was looked for, except any that an order of spins or orbitals brings, so the crystal may be unstable against one.", "The hull is built from a list of measured and predicted phases of these elements, in the same method. Most of those were relaxed by a learned potential and then loosely by DFT, which in a few left the potential's cell as it was.", "In our tests the cohesive energies of 22 transition metals missed by 0.4 eV per atom on average, and a compound carries its elements' errors in proportion.", "The states at the Fermi level are averaged over about 0.1 eV.", "A label such as Zr1 counts that element's sites, in the structure's order.", "The formation energy is relative to ω-Zr (lower in r²SCAN than its usual form) and trigonal Se."], "caution": "Some of these results are doubtful; see the notes after them.", "structure": {"cell": {"a": 12.695, "b": 15.857, "c": 3.624}, "sites": [["Zr", "4g", 0.0322, 0.1105, 0], ["Zr", "4g", 0.0843, 0.5805, 0], ["Zr", "4g", 0.3002, 0.7038, 0], ["Zr", "4g", 0.3509, 0.4767, 0], ["Zr", "4g", 0.378, 0.9236, 0], ["Zr", "4g", 0.4213, 0.247, 0], ["Se", "4g", 0.078, 0.293, 0], ["Se", "4g", 0.1833, 0.8491, 0], ["Se", "4g", 0.2534, 0.0801, 0]], "relaxed_in": "r²SCAN", "before_relaxation": {"source": "a measured one from the Crystallography Open Database", "space_group": "Pnnm", "cell": {"a": 12.64, "b": 15.797, "c": 3.602}, "sites": [["Zr", "4g", 0.0319, 0.1088, 0], ["Zr", "4g", 0.0829, 0.5801, 0], ["Zr", "4g", 0.2988, 0.7028, 0], ["Zr", "4g", 0.3478, 0.4758, 0], ["Zr", "4g", 0.3767, 0.9221, 0], ["Zr", "4g", 0.4225, 0.2466, 0], ["Se", "4g", 0.0794, 0.2917, 0], ["Se", "4g", 0.1806, 0.8476, 0], ["Se", "4g", 0.2553, 0.0809, 0]]}}, "values": {"formation_energy_eV_per_atom": -1.058, "energy_above_hull_meV_per_atom": 0, "cohesive_energy_eV_per_atom": 5.69, "band_gap_eV": 0.0, "states_at_fermi_level_per_eV_per_atom": 0.6, "unenhanced_sommerfeld_coefficient_mJ_per_K2_per_mol_of_atoms": 1.42, "density_g_per_cm3": 7.14, "volume_Å3_per_atom": 20.27, "magnetic_order": "none", "dimensions_of_bonding": 3, "is_polar": false, "nearest_neighbours_Å": {"Zr–Se": 2.74}, "neighbours": {"Zr1": "3 Se (1 at 2.81, 1 at 2.85 and 1 at 2.95 Å) and 11 Zr at 3.16 to 3.62 Å", "Zr2": "3 Se (2 at 2.74 and 1 at 2.88 Å) and 11 Zr at 3.11 to 3.76 Å", "Zr3": "5 Se (1 at 2.74, 2 at 2.76 and 2 at 2.77 Å) and 10 Zr at 3.16 to 3.66 Å", "Zr4": "4 Se (2 at 2.75 and 2 at 2.78 Å) and 12 Zr at 3.16 to 3.86 Å", "Zr5": "4 Se (1 at 2.74, 2 at 2.81 and 1 at 2.94 Å) and 10 Zr at 3.11 to 3.72 Å", "Zr6": "5 Se (4 at 2.77 and 1 at 3.40 Å) and 11 Zr at 3.20 to 3.75 Å", "Se1": "8 Zr at 2.77 to 2.95 Å", "Se2": "7 Zr at 2.74 to 2.81 Å", "Se3": "9 Zr (8 at 2.74 to 2.94 and 1 at 3.40 Å)"}, "lowest_mixture_of_other_formulas": [{"formula": "Zr8Se3", "space_group": "C2/m", "share_of_atoms": 0.733, "formation_energy_eV_per_atom": -0.858, "structure_is_by_analogy": true}, {"formula": "ZrSe", "space_group": "P-6m2", "share_of_atoms": 0.267, "formation_energy_eV_per_atom": -1.554, "structure_is_from": "the Materials Project"}], "energy_above_that_mixture_meV_per_atom": -14}, "measured": ["Measured at an unlisted temperature: a = 12.640 Å, b = 15.797 Å and c = 3.602 Å (Franzen and Norrby, Acta Crystallographica B 24, 601, 1968; COD 2107069). The relaxed volume is 1.4% larger. In the measured cell, the relaxed fractional coordinates put every atom within 0.05 Å of its measured place.", "Measured: volume 19.91 Å³/atom (diffraction).", "Measured: volume 19.98 Å³/atom (diffraction)."], "notes_on_the_results": {"notes": ["Through its 3 to 5 Se, each Zr shares a face with 0 to 1 Zr, edges with 3 to 11 Zr, and corners with 12 to 19 Zr (Zr–Se–Zr 66 to 142°).", "Learned potentials relaxed some other structures of this formula and put them higher, and DFT didn't calculate them, so one may still be lower. The nearest are in space groups Pnma and P6_3/mmc, and are estimated to lie about 25 and 45 meV per atom higher.", "The relaxed crystal is itself among the listed phases, one from the Materials Project, and the Materials Project or the COD lists a sample in its space group.", "No lower state came from starting with parallel or opposed spins."]}, "run_times": {"relaxation_and_ground_state": ["The learned potential PET-MAD, first guess at the structure, which DFT may not use (36 atoms): 13 s on 4 vCPUs (AMD EPYC).", "r²SCAN single point, 17 runs: from 19 s (36 atoms, 60 k-points, light settings) to 85 s (72 atoms, 36 k-points, spin-polarised, light settings) on 16 vCPUs, summing to 13 min.", "r²SCAN relaxation (36 atoms, 60 k-points, 5 steps): 36 s on 16 vCPUs (AMD EPYC).", "r²SCAN single point with band energies (36 atoms, 72 k-points, bands at 84 k-points): 68 s on 16 vCPUs (AMD EPYC).", "Together these used 4.0 vCPU-hours."]}}